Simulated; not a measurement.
{"formula": "Rh3In2Sn", "space_group": "P-3m1", "property": "magnetic ground state among collinear orders", "method": {"name": "r²SCAN", "program": "dft", "known_error": "On metals with no moment on V to Ni or in an f shell in our tests, it told rightly whether a magnet has a net moment or is an antiferromagnet in 4 of 7, gave moments to 7 of 18 that have no magnetic order, and made weak magnets' moments several times too large. Its competing phases and elements may have used any of our builds. Put on one zero, their energies agreed within 0.13 meV per atom in nine of ten, but about one magnetic run in fifty ended in another state."}, "notes": ["The moments are spins alone, and a site's is that within a sphere whose radius is about 0.4 of its atom's shortest bond.", "A label such as Rh1 counts that element's sites, in the structure's order.", "The values with spin–orbit coupling rest on a further run, with no atom moved and the spins started along c. All the others leave it out."], "caution": "Some of these results are doubtful; see the notes after them.", "values": {"magnetic_order": "ferromagnetic", "kind_of_order_is_decided_in_this_method": false, "net_moment_μB_per_formula_unit": 0.73, "magnetisation_T": 0.086, "site_moments_μB": {"Rh1": 0.23, "Rh2": 0.24}, "spin_polarisation_at_fermi_level_percent": -13, "with_spin_orbit": {"sizes_of_spin_moments_μB": {"Rh": 0.29}, "net_spin_moment_μB_per_formula_unit": 0.91}, "without_it_on_the_same_k_points": {"sizes_of_spin_moments_μB": {"Rh": 0.3}, "net_spin_moment_μB_per_formula_unit": 0.93}, "list_of_orders": [{"order": "parallel spins", "energy_meV_per_magnetic_atom": 0}, {"order": "no moments", "energy_meV_per_magnetic_atom": 1.8}]}, "structure": {"cell": {"a": 4.544, "c": 5.571}, "sites": [["Rh", "1a", 0, 0, 0], ["Rh", "2d", "1/3", "2/3", 0.3443], ["In", "2d", "1/3", "2/3", 0.8418], ["Sn", "1b", 0, 0, 0.5]], "relaxed_in": "r²SCAN", "starting_structure": "a calculated one from the Alexandria database"}, "ground_state": {"method": "r²SCAN", "program": "dft", "energy_above_hull_meV_per_atom": 58}, "notes_on_the_results": {"notes": ["By their coarse meshes of k-points, the list's energies can be several meV off.", "The polarisation is averaged over about 0.1 eV, and is negative since it favours the minority spin.", "The magnetic order is undecided, since the lowest states are too close to rank with confidence. One of them has no moments, and the values are for another. DFT often gives a metal weak moments that the real one lacks, so this one's may not be real.", "This is the lowest state found from ten collinear starts. The list's distances and energies, per Rh, are from rougher runs with fewer k-points, on the structure relaxed from parallel spins. With the full k-points, and relaxed only where that promised a gain, the best other state lies 2.7 meV per Rh higher."]}}